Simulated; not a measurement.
{"formula": "Sr2IrSn8", "space_group": "P4/mmm", "property": "Mössbauer parameters", "of": {"nucleus": "119Sn"}, "method": {"name": "r²SCAN", "program": "dft", "known_error": "In our tests its isomer shifts missed 27 measured ones by 0.12 mm/s on average, and its splittings were typically a quarter off, and too large for tin(II)."}, "notes": ["The parameters are for atoms at rest. Velocities are for the γ ray of 23.87 keV. The splitting has the sign of eQVzz, for the excited level's tabulated quadrupole moment Q of −132 mb (Stone, IAEA, INDC(NDS)-0833, 2021). A site's number counts its element's sites in the structure's order.", "The isomer shift is against CaSnO₃ or SnO₂, from the density at the nucleus by a straight line that is fitted to the measured shifts of 27 sites. How well it ranks similar crystals hasn't been tested.", "Spin–orbit coupling is left out, which can move the gradients at and beside Ir and Sn. In our tests it moved some heavy elements' by next to nothing, and Bi's in Bi₂Se₃ by over half.", "The remaining notes are on the crystal's structure and ground state.", "r²SCAN puts grey tin, the reference for Sn, about 0.1 eV per atom too far below white tin, the metal (against the real difference in Mehl et al., arXiv:2010.07168). So a metal's formation energy can be about 0.1 eV too high for each Sn atom, as our fit to measured intermetallics also finds, with a wide scatter. That changes its energy above the hull only where elemental Sn is a competing phase."], "values": {"sites": {"Sn1": {"isomer_shift_mm_per_s": 2.57, "quadrupole_splitting_mm_per_s": -1.02, "Vzz_1e21_V_per_m2": 12.3, "asymmetry": 0.06, "Vzz_axis": "at right angles to c"}, "Sn2": {"isomer_shift_mm_per_s": 2.63, "quadrupole_splitting_mm_per_s": -1.17, "Vzz_1e21_V_per_m2": 14.1, "asymmetry": 0, "Vzz_axis": "along c"}, "Sn3": {"isomer_shift_mm_per_s": 2.3, "quadrupole_splitting_mm_per_s": -1.46, "Vzz_1e21_V_per_m2": 17.6, "asymmetry": 0.06, "Vzz_axis": "at right angles to c"}}, "mean_isomer_shift_mm_per_s": 2.45}, "structure": {"cell": {"a": 4.769, "c": 12.734}, "sites": [["Sr", "2g", 0, 0, 0.3046], ["Ir", "1a", 0, 0, 0], ["Sn", "2e", 0, 0.5, 0.5], ["Sn", "2h", 0.5, 0.5, 0.302], ["Sn", "4i", 0, 0.5, 0.1176]], "relaxed_in": "r²SCAN", "starting_structure": "a calculated one from the Alexandria database"}, "ground_state": {"method": "r²SCAN", "program": "dft", "energy_above_hull_meV_per_atom": 93, "magnetic_order": "none"}, "notes_on_the_results": {"notes": ["By Löwdin's projections, Sn1's valence shell holds 1.51 s and 2.46 p electrons, of which the p orbital along the axis of Vzz holds 0.71 electrons, and the two across it 0.87 each on average; Sn2's valence shell holds 1.51 s and 2.46 p electrons, of which the p orbital along the axis of Vzz holds 0.71 electrons, and the two across it 0.87 each on average; Sn3's valence shell holds 1.47 s and 2.49 p electrons, of which the p orbital along the axis of Vzz holds 0.72 electrons, and the two across it 0.89 each on average. These counts move charge from anions to cations, so they compare only between sites with like neighbours, and to about 0.03 electron. In our tests an imbalance of under 0.2 electron followed the gradient poorly. In a few test crystals an s electron was worth about +3.6 mm/s of shift, and a p electron −0.4."]}, "run_times": {"this_property": ["r²SCAN single point with electric field gradients (11 atoms, 845 k-points): 12 s on 16 vCPUs (AMD EPYC).", "r²SCAN single point with electric field gradients (11 atoms, 324 k-points): 22 s on 4 vCPUs (AMD EPYC).", "r²SCAN single point (11 atoms, 324 k-points): 29 s on 4 vCPUs (AMD EPYC).", "Together these used 6.6 vCPU-minutes."]}}